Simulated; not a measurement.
{"series": "Permittivity and gap: rock-salt MgO with 2 Be for Mg in 16 formula units, with its cations in a quasi-random order, as a (hkl) film at −1% biaxial strain", "what_changes": "the film's plane", "about": "These values are gathered from the members' own records, and the series may have further members that aren't given here. A pair of members is compared in the methods that have both. The methods disagree on it if two put it in opposite orders, each by more than any stated margin, and it's otherwise too close to tell if one is within that margin. Signs are counted likewise. A percentage is null where the mean size is within the margin. Agreement between methods doesn't show that they're right.", "quantities": [{"quantity": "1000 over the static permittivity normal to the film", "methods_and_checks": ["DFT in VASP at 0 K, in small ordered cells, from structures that the learned potential PET-MAD proposed. Each functional has its own relaxations. Of the checks against measurements that bear on such cells, r²SCAN+rVV10 passed 2 and missed 2, as the members' records say. It missed the check of changes with doping and alloying. A doped cell is one arrangement in one shape of cell, either of which can decide the sign of a change. Measured films of about Mg₁₃Be₃O₁₆ have a permittivity of 18 (Lee and others), nearly twice MgO's, which this method misses: r²SCAN+rVV10 gives about 9.6, against MgO's 9.5."], "members": [{"member": "(001)", "note": "By formal charges, its ions' shifts give a polarisation in µC/cm² of 19.4 in r²SCAN+rVV10, 18.9 in PBEsol and 18.3 in the LDA.", "r²SCAN+rVV10": 98.0, "PBEsol": 91.4, "LDA": 96.6}, {"member": "(111)", "note": "By formal charges, its ions' shifts give a polarisation in µC/cm² of 18.9 in r²SCAN+rVV10, 18.3 in PBEsol and 17.7 in the LDA.", "r²SCAN+rVV10": 107.5, "PBEsol": 101.0, "LDA": 105.5}], "agreement": {"margin": 0.8, "all methods": {"on_each_member's_sign": {"agree": 2, "disagree": 0}, "on_each_pair's_order": {"agree": 1, "disagree": 0}}, "PBEsol against r²SCAN+rVV10": {"on_each_member's_sign": {"agree": 2, "disagree": 0}, "on_each_pair's_order": {"agree": 1, "disagree": 0}, "mean_difference": -6.55, "mean_absolute_difference_as_percent_of_the_mean_size": 6.4, "mean_absolute_difference_in_changes_between_members_as_percent_of_their_mean_size": 1.1}, "LDA against r²SCAN+rVV10": {"on_each_member's_sign": {"agree": 2, "disagree": 0}, "on_each_pair's_order": {"agree": 1, "disagree": 0}, "mean_difference": -1.7, "mean_absolute_difference_as_percent_of_the_mean_size": 1.7, "mean_absolute_difference_in_changes_between_members_as_percent_of_their_mean_size": 6.3}}}, {"quantity": "1000 over the mean static permittivity", "methods_and_checks": ["DFT in VASP at 0 K, in small ordered cells, from structures that the learned potential PET-MAD proposed. Each functional has its own relaxations. Of the checks against measurements that bear on such cells, r²SCAN+rVV10 passed 2 and missed 2, as the members' records say. It missed the check of changes with doping and alloying. A doped cell is one arrangement in one shape of cell, either of which can decide the sign of a change. Measured films of about Mg₁₃Be₃O₁₆ have a permittivity of 18 (Lee and others), nearly twice MgO's, which this method misses: r²SCAN+rVV10 gives about 9.6, against MgO's 9.5."], "members": [{"member": "(001)", "note": "By formal charges, its ions' shifts give a polarisation in µC/cm² of 19.4 in r²SCAN+rVV10, 18.9 in PBEsol and 18.3 in the LDA.", "r²SCAN+rVV10": 103.9, "PBEsol": 97.2, "LDA": 101.3}, {"member": "(111)", "note": "By formal charges, its ions' shifts give a polarisation in µC/cm² of 18.9 in r²SCAN+rVV10, 18.3 in PBEsol and 17.7 in the LDA.", "r²SCAN+rVV10": 104.9, "PBEsol": 98.2, "LDA": 102.1}], "agreement": {"margin": 0.8, "all methods": {"on_each_member's_sign": {"agree": 2, "disagree": 0}, "on_each_pair's_order": {"agree": 0, "disagree": 0, "too_close_to_tell": 1}}, "PBEsol against r²SCAN+rVV10": {"on_each_member's_sign": {"agree": 2, "disagree": 0}, "on_each_pair's_order": {"agree": 1, "disagree": 0}, "mean_difference": -6.7, "mean_absolute_difference_as_percent_of_the_mean_size": 6.4, "mean_absolute_difference_in_changes_between_members_as_percent_of_their_mean_size": 0.0}, "LDA against r²SCAN+rVV10": {"on_each_member's_sign": {"agree": 2, "disagree": 0}, "on_each_pair's_order": {"agree": 0, "disagree": 0, "too_close_to_tell": 1}, "mean_difference": -2.7, "mean_absolute_difference_as_percent_of_the_mean_size": 2.6, "mean_absolute_difference_in_changes_between_members_as_percent_of_their_mean_size": 20.0}}}, {"quantity": "the permittivity between fields of ±1 MV/cm normal to the film", "methods_and_checks": ["DFT in VASP at 0 K, in small ordered cells, from structures that the learned potential PET-MAD proposed. Each functional has its own relaxations. For such cells it has no check against measurements. A doped cell is one arrangement in one shape of cell, either of which can decide the sign of a change."], "members": [{"member": "(001)", "r²SCAN+rVV10": 10.2, "PBEsol": 11.0, "LDA": 10.4}, {"member": "(111)", "r²SCAN+rVV10": 9.3, "PBEsol": 9.9, "LDA": 9.49}], "agreement": {"margin": 0.3, "all methods": {"on_each_member's_sign": {"agree": 2, "disagree": 0}, "on_each_pair's_order": {"agree": 1, "disagree": 0}}, "PBEsol against r²SCAN+rVV10": {"on_each_member's_sign": {"agree": 2, "disagree": 0}, "on_each_pair's_order": {"agree": 1, "disagree": 0}, "mean_difference": 0.7, "mean_absolute_difference_as_percent_of_the_mean_size": 7.2, "mean_absolute_difference_in_changes_between_members_as_percent_of_their_mean_size": 22.2}, "LDA against r²SCAN+rVV10": {"on_each_member's_sign": {"agree": 2, "disagree": 0}, "on_each_pair's_order": {"agree": 1, "disagree": 0}, "mean_difference": 0.195, "mean_absolute_difference_as_percent_of_the_mean_size": 2.0, "mean_absolute_difference_in_changes_between_members_as_percent_of_their_mean_size": 1.1}}}, {"quantity": "the gap, in eV", "methods_and_checks": ["DFT in VASP at 0 K, in small ordered cells, from structures that the learned potential PET-MAD proposed. Each functional has its own relaxations, but for the hybrids and any G₀W₀, which are on the r²SCAN+rVV10 structures. Of the checks against measurements that bear on such cells, HSE06 passed 1 and missed none, as the members' records say. A doped cell is one arrangement in one shape of cell, either of which can decide the sign of a change."], "members": [{"member": "(001)", "r²SCAN+rVV10": 5.63, "PBEsol": 4.58, "LDA": 4.99, "HSE06": 6.57, "dielectric-dependent hybrid": 7.99}, {"member": "(111)", "r²SCAN+rVV10": 5.65, "PBEsol": 4.6, "LDA": 5.0, "HSE06": 6.59, "dielectric-dependent hybrid": 8.01}], "agreement": {"margin": 0.02, "all methods": {"on_each_member's_sign": {"agree": 2, "disagree": 0}, "on_each_pair's_order": {"agree": 0, "disagree": 0, "too_close_to_tell": 1}}, "PBEsol against r²SCAN+rVV10": {"on_each_member's_sign": {"agree": 2, "disagree": 0}, "on_each_pair's_order": {"agree": 0, "disagree": 0, "too_close_to_tell": 1}, "mean_difference": -1.05, "mean_absolute_difference_as_percent_of_the_mean_size": 18.6, "mean_absolute_difference_in_changes_between_members_as_percent_of_their_mean_size": 0.0}, "LDA against r²SCAN+rVV10": {"on_each_member's_sign": {"agree": 2, "disagree": 0}, "on_each_pair's_order": {"agree": 0, "disagree": 0, "too_close_to_tell": 1}, "mean_difference": -0.645, "mean_absolute_difference_as_percent_of_the_mean_size": 11.4, "mean_absolute_difference_in_changes_between_members_as_percent_of_their_mean_size": 50.0}, "HSE06 against r²SCAN+rVV10": {"on_each_member's_sign": {"agree": 2, "disagree": 0}, "on_each_pair's_order": {"agree": 0, "disagree": 0, "too_close_to_tell": 1}, "mean_difference": 0.94, "mean_absolute_difference_as_percent_of_the_mean_size": 16.7, "mean_absolute_difference_in_changes_between_members_as_percent_of_their_mean_size": 0.0}, "dielectric-dependent hybrid against r²SCAN+rVV10": {"on_each_member's_sign": {"agree": 2, "disagree": 0}, "on_each_pair's_order": {"agree": 0, "disagree": 0, "too_close_to_tell": 1}, "mean_difference": 2.36, "mean_absolute_difference_as_percent_of_the_mean_size": 41.8, "mean_absolute_difference_in_changes_between_members_as_percent_of_their_mean_size": 0.0}}}]}